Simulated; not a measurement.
{"formula": "Ag5In", "space_group": "Cmmm", "property": "orbital make-up of the electronic states", "method": {"name": "r²SCAN, with Löwdin's projections of the states", "program": "our DFT code", "known_error": "In our tests on 61 crystals, our DFT code and VASP agreed within 0.05 eV on a centre and 1 point on a share nine times in ten, but another choice of orbitals often changes a share by 10 to 60% of itself, and typically moves a centre by 0.1 eV, or by 0.3 for an early metal's d and 0.7 for a metal's p."}, "notes": ["Our DFT code projects the states on free atoms' orbitals, made orthogonal by Löwdin's method, and our own script averages over energy, so counts and shares are approximate.", "A shell's centre is the mean energy of the middle 80% of its filled states, over all its element's atoms, and its marks are the means around their 10% and 90% points. Its count includes its share of the bonds, so a formally empty shell has one too.", "Energies are from the Fermi level, and states are counted down to −12 eV, or −17 for In 5s and In 5p. A shell may have gaps between its marks, so its centre is a mean and needn't be a level. Weight in a distant band can pull a mark far out, and the centre too.", "Densities of states are of both spins, and are converged to about 5%, except beside narrow peaks and in dips. Those at the Fermi level are averaged over about 0.1 eV, so beside a steep edge they take in its tail.", "These states are calculated without spin–orbit coupling, which would split In 5p."], "caution": "Some of these results are doubtful; see the notes after them.", "values": {"filled_shells": {"Ag 4d": {"electrons_per_atom": 9.8, "centre_eV": -4.95, "lower_mark_eV": -6.2, "upper_mark_eV": -3.7}, "In 5s": {"electrons_per_atom": 1.4, "centre_eV": -5.85, "lower_mark_eV": -8.4, "upper_mark_eV": -1.1}, "In 5p": {"electrons_per_atom": 2.6, "centre_eV": -3.37, "lower_mark_eV": -6.4, "upper_mark_eV": -0.5}}, "states_at_the_fermi_level_per_eV_per_atom": 0.28, "mean_states_per_eV_per_atom_in_ranges_from_the_fermi_level": {"−1.5 to 0 eV": 0.27, "−0.3 to 0 eV": 0.28, "0 to 0.3 eV": 0.26, "0 to 1.5 eV": 0.26}, "shares_at_the_fermi_level_percent": {"In 5p": 33, "Ag 4d": 13, "In 5s": 7, "the rest": 46}, "states_at_the_fermi_level_per_eV_per_atom_of_its_element": {"Ag 4d": 0.044, "In 5s": 0.11, "In 5p": 0.55}}, "structure": {"cell": {"a": 4.119, "b": 12.396, "c": 4.232}, "sites": [["Ag", "2a", 0, 0, 0], ["Ag", "4i", 0, 0.3309, 0], ["Ag", "4j", 0, 0.1681, 0.5], ["In", "2c", 0.5, 0, 0.5]], "relaxed_in": "r²SCAN", "starting_structure": "a calculated one from the Alexandria database"}, "ground_state": {"method": "r²SCAN", "program": "our DFT code", "energy_above_hull_meV_per_atom": 7, "magnetic_order": "none"}, "notes_on_the_results": {"notes": ["Within 1.5 eV of the Fermi level the density of states, per eV and atom and averaged over about 0.1 eV, is highest (0.29) at −0.55 eV. Within 1.5 eV of the Fermi level it is lowest (0.24) at +1.35 eV.", "The rest of the states lies in shells that aren't named, such as most elements' outer s, or in no orbital, as between the atoms. At the Fermi level it is so large that the named shells are a poor description. Most metals' empty p shells aren't projected on, so their neighbours' counts and shares take in part of that weight.", "The remaining notes are on the crystal's structure and ground state.", "Another structure of this formula, one from Alexandria in space group C2/m, lies 7 meV per atom below the crystal."]}, "run_times": {"this_property": ["Our DFT code, r²SCAN single point with density of states (6 atoms, 9×9×9 k-mesh, 4,624-point k-mesh for the density of states): 38 s on 16 vCPUs (Intel Xeon)."]}}